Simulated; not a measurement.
{"property": "formation energy and charge levels of a defect in a 2D semiconductor or insulator", "host": "monolayer PtSe₂ (1T)", "formula": "PtSe2", "defect": "Mg on a site of Se", "symbol": "Mg_Se", "series": ["Atoms on a site of Se, in monolayer PtSe₂, with what is put in changing", "Monolayers with Mg on the site of an anion, with the host changing"], "method": "Plane-wave PAW DFT in our DFT code, on a free-standing monolayer that repeats only in its plane, with no symmetry and no vibrations. r²SCAN+rVV10 made 79 rough relaxations in a cell of 36 sites at one k-point, from different sites, remade bonds, random moves and net spins, and from the lowest neutral shapes among 120 relaxations in a learned potential. The search had no starts from the learned potential PET-MAD. In 3,051 other cases its starts gave a neutral form over 0.1 eV (4% of a typical gap) below the other first starts' in 1.0%, and such a form of another defect in 2.4%. That test covered only neutral states. r²SCAN+rVV10 relaxed the lowest few at each charge in the main cell of 75 sites at Γ, and HSE06, which has no dispersion here, relaxed the lowest few of those, and each charge's shape at the next. r²SCAN+rVV10 also tried HSE06's lowest. rev-vdW-DF2 relaxed only r²SCAN+rVV10's lowest, or failing that HSE06's. Each of these three functionals has its own lattice, which is held. Forces were brought under 0.025 eV/Å. The charges from −2 to +2 were tried. The screened hybrid is a single point on HSE06's structure. It is r²SCAN with a share of exact exchange that follows the sheet's calculated screening, from 6% at short range to 100% at long range. Spin–orbit coupling is only in the values that name it, which are single points with any moment along the normal. Each listed charge's lowest state in the main cell was tested by our DFT code's search for lower electronic states. A charged cell is corrected to a lone defect by our own form of the dielectric-slab correction (after Komsa and others, Phys. Rev. X 4, 031044), with r²SCAN+rVV10's static polarisabilities and the far atoms' potentials.", "lab_check_and_known_error": "This kind missed its lab check for levels, sites and ionisation energies, and passed it for the type of doping. The levels were measured by tunnelling in Mo and W dichalcogenides on substrates, while these sheets are free, and are themselves uncertain by 0.1 to 0.35 eV. With spin–orbit shifts added, HSE06's one-electron levels missed 21 measured depths by 0.30 eV on average (14% of the gap, against a mark of 10%), mostly by being shallower, and ordered 87% of clearly different pairs rightly. Its charge transition levels missed 12 by 0.29 eV (15%), the screened hybrid's by 0.27 (14%), and both ordered only 55% rightly. HSE06 had the measured type of doping in 24 of 26 cases, and the site, shape or spin in 10 of 14, some of them measured on thicker crystals, and two hosts' ionisation energies missed by 3% on average. Before doubtful measurements were set aside those were 25 of 29, 10 of 15 and, for three hosts, 6%. No formation energy was checked against a measurement. In r²SCAN+rVV10, and mostly in Mo and W dichalcogenides, a cell about twice as large moved formation energies and levels by 0.02 eV on average (under 1% of the mean energy or gap), though a shallow carrier's can move by 0.2. In that functional VASP repeated 49 formation energies to 0.02 eV on average (0.7% of their mean size), and 99 levels to under 0.01 eV (0.3% of the gap). In 59 cases from across this kind, a search with three times the starts found an HSE06 state that was over 0.1 eV lower (4% of a typical gap) at 10 of 195 charges, by up to 0.85 eV, though at none in a Mo or W dichalcogenide.", "definitions": "A defect counts as named while its guests stay near their sites and no other atom leaves its own by most of a bond. Other defects of the same atoms, such as swaps, weren't searched in full. Charge transition levels are thermodynamic, between the lowest shapes and spins found at each charge, and include the weakly screened energy of charging a sheet in vacuum. Of the band gaps, only the screened hybrid's and G₀W₀'s have that energy too, so a level just beyond another method's edge (a negative depth) can be inside a free sheet's gap. The screened hybrid's depths can be a few tenths of an eV too large, as its gap is mostly wider than G₀W₀'s and lacks spin–orbit coupling. A substrate or a dielectric would narrow the gap, and make donors and acceptors shallower. A carrier spreads over the cell if its mean weight on the outer half of the atoms is over 60% of that on all. A charge that is only such a carrier isn't counted, and a method that doesn't hold a charge has no value for its levels. A defect that is positive at mid-gap acts as a donor, and one that is negative as an acceptor, while a neutral one may still be a deep trap. There two charges are given where a level lies within 0.1 eV, and a neutral defect's spread carrier counts as given up. The screening length is 2π times the in-plane polarisability. One-electron levels are Kohn–Sham eigenvalues above that method's valence band, aligned by the far atoms with no charge correction. They're among the ten bands on either side of the last filled one, less those that spread over the cell. Without spin or spin–orbit coupling each holds two electrons. HSE06's solid reservoirs have r²SCAN+rVV10's cells, which are scaled to its own minimum unless they hold layers, chains or molecules. In a limit that is rich in one of the host's elements, the monolayer sets the other's, and no further compound is considered. A method in which the monolayer is unstable against its elements has no such limits. Heights count from the bent sheet, and nearest atoms are in Å from the defect's middle, with z along the normal. Moments are Hirshfeld's. A small v is a vacancy.", "notes": ["HSE06 suits metals poorly, so its formation energies that rest on metallic Pt are less sure, though the levels don't rest on that. In HSE06, r²SCAN+rVV10 and rev-vdW-DF2 that metal has a cohesion of about 4.9, 6.1 and 5.9 eV an atom.", "Mg_Se(+2) fits the model of its charge poorly, so its correction is less sure.", "Mg_Se(-2) fits the model of its charge poorly, so its correction is less sure.", "In HSE06 the charge -2 is stable over less than 0.15 eV, which is within the method's error."], "host_values": {"lattice_constants_Å": {"HSE06": [3.692], "r²SCAN+rVV10": [3.684], "rev-vdW-DF2": [3.719]}, "bonds_in_HSE06_Å": {"Pt–Se": [2.5]}, "band_gap_eV": {"HSE06": 1.98, "screened hybrid": 2.47, "r²SCAN+rVV10": 1.57, "rev-vdW-DF2": 1.3, "r²SCAN+rVV10 with spin–orbit coupling": 1.4, "G₀W₀ from r²SCAN, on HSE06's structure": 2.35}, "valence_band_from_the_vacuum_eV": {"HSE06": -6.13, "screened hybrid": -6.44, "r²SCAN+rVV10": -5.95, "rev-vdW-DF2": -5.86, "r²SCAN+rVV10 with spin–orbit coupling": -5.75}, "static_screening_length_in_r²SCAN+rVV10_Å": 45.9, "formation_energy_eV_per_formula_unit": {"HSE06": -1.55, "r²SCAN+rVV10": -1.06, "rev-vdW-DF2": -0.88}}, "formation_energy_when_neutral_eV": {"caution": "Some of these results are doubtful; see the notes after them.", "from hcp Mg and solid Se (P3_121)": {"HSE06": 1.06, "r²SCAN+rVV10": 1.08, "rev-vdW-DF2": 0.86}, "on the two limits": "They are lower bounds, since a guest's own compounds with the host's elements may form first, which can raise them by several eV.", "Pt-rich, with Mg from hcp Mg": {"HSE06": 0.29, "r²SCAN+rVV10": 0.55, "rev-vdW-DF2": 0.42}, "Se-rich, with Mg from hcp Mg": {"HSE06": 1.06, "r²SCAN+rVV10": 1.08, "rev-vdW-DF2": 0.86}, "notes_on_the_results": {"caution": ["The defect overlaps its images, so this value depends on the cell's size. In r²SCAN+rVV10 it moves by +0.18 eV from Γ to the zone's boundary."]}}, "charge_with_the_Fermi_level_at_mid_gap": {"HSE06": "0", "screened hybrid": "0", "r²SCAN+rVV10": "0", "rev-vdW-DF2": "0"}, "charges_stable_within_the_gap": {"HSE06": [1, 0, -1, -2], "screened hybrid": [1, 0, -1, -2]}, "charge_transition_levels": [{"transition": "(+2/+1)", "from_the_vacuum_eV": {"HSE06": -6.5, "screened hybrid": -6.53, "r²SCAN+rVV10": -6.47, "rev-vdW-DF2": -6.53, "r²SCAN+rVV10 with spin–orbit coupling": -6.51}, "above_the_valence_band_eV": {"HSE06": -0.37, "screened hybrid": -0.08, "r²SCAN+rVV10": -0.52, "rev-vdW-DF2": -0.67, "r²SCAN+rVV10 with spin–orbit coupling": -0.76}, "below_the_conduction_band_eV": {"HSE06": 2.34, "screened hybrid": 2.56, "r²SCAN+rVV10": 2.1, "rev-vdW-DF2": 1.97, "r²SCAN+rVV10 with spin–orbit coupling": 2.15}}, {"transition": "(+1/0)", "from_the_vacuum_eV": {"HSE06": -5.87, "screened hybrid": -5.87, "r²SCAN+rVV10": -5.79, "rev-vdW-DF2": -5.72, "r²SCAN+rVV10 with spin–orbit coupling": -5.75}, "above_the_valence_band_eV": {"HSE06": 0.27, "screened hybrid": 0.57, "r²SCAN+rVV10": 0.16, "rev-vdW-DF2": 0.14, "r²SCAN+rVV10 with spin–orbit coupling": 0.01}, "below_the_conduction_band_eV": {"HSE06": 1.71, "screened hybrid": 1.9, "r²SCAN+rVV10": 1.42, "rev-vdW-DF2": 1.17, "r²SCAN+rVV10 with spin–orbit coupling": 1.39}}, {"transition": "(0/-1)", "from_the_vacuum_eV": {"HSE06": -4.78, "screened hybrid": -4.78, "r²SCAN+rVV10": -4.74, "rev-vdW-DF2": -4.79, "r²SCAN+rVV10 with spin–orbit coupling": -4.75}, "above_the_valence_band_eV": {"HSE06": 1.36, "screened hybrid": 1.66, "r²SCAN+rVV10": 1.21, "rev-vdW-DF2": 1.07, "r²SCAN+rVV10 with spin–orbit coupling": 1.0}, "below_the_conduction_band_eV": {"HSE06": 0.62, "screened hybrid": 0.81, "r²SCAN+rVV10": 0.37, "rev-vdW-DF2": 0.23, "r²SCAN+rVV10 with spin–orbit coupling": 0.4}}, {"transition": "(-1/-2)", "from_the_vacuum_eV": {"HSE06": -4.17, "screened hybrid": -4.14, "r²SCAN+rVV10": -4.06, "rev-vdW-DF2": -4.07, "r²SCAN+rVV10 with spin–orbit coupling": -4.0}, "above_the_valence_band_eV": {"HSE06": 1.96, "screened hybrid": 2.3, "r²SCAN+rVV10": 1.89, "rev-vdW-DF2": 1.79, "r²SCAN+rVV10 with spin–orbit coupling": 1.75}, "below_the_conduction_band_eV": {"HSE06": 0.02, "screened hybrid": 0.17, "r²SCAN+rVV10": -0.32, "rev-vdW-DF2": -0.49, "r²SCAN+rVV10 with spin–orbit coupling": -0.36}}], "agreement_of_the_methods": "HSE06, r²SCAN+rVV10 and rev-vdW-DF2 agree on the sign of the formation energy from the elements, and span 0.22 eV, or 20% of the largest. HSE06, screened hybrid, r²SCAN+rVV10 and rev-vdW-DF2 agree on its charge at mid-gap. From the vacuum, the 4 functionals' (+2/+1) levels span 0.06 eV, or 3% of HSE06's gap. From the vacuum, the 4 functionals' (+1/0) levels span 0.15 eV, or 8% of HSE06's gap. From the vacuum, the 4 functionals' (0/-1) levels span 0.05 eV, or 3% of HSE06's gap. From the vacuum, the 4 functionals' (-1/-2) levels span 0.11 eV, or 6% of HSE06's gap.", "states": [{"charge": 2, "method": "HSE06", "net_spin_μB": 0, "structure": "One Mg lies 0.61 Å outwards and 1.16 Å sideways from a site of Se, with 2 Pt at 2.66 Å and 2 Se at 2.71 Å. From it, that site's other neighbours are 1 Pt at 3.75 Å.", "Bader_charges_e": ["Mg +1.53"], "one_electron_levels_in_the_gap_eV": {"HSE06": ["1.12: empty, 59% on Se, 38% on Pt", "1.43: empty, 54% on Se, 42% on Pt", "1.58: empty, 52% on Se, 34% on Pt, 15% on Mg"], "r²SCAN+rVV10 with spin–orbit coupling": ["0.55 (×2): empty", "0.86 (×2): empty", "1.02 (×2): empty"]}, "charge_correction_eV": 3.08, "nearest_atoms": ["Mg 0.50 -0.29 1.87", "Pt -2.28 1.31 -0.06", "Pt -0.53 -1.78 -0.08", "Pt 1.28 1.35 -0.08", "Se 3.10 0.26 1.35", "Se 1.32 -2.82 1.35", "Se 1.33 -0.77 -1.39", "Se -0.50 2.42 -1.39", "Se -2.34 -0.78 -1.39", "Se -2.30 3.42 1.28", "Se -4.12 0.28 1.28", "Pt 3.17 -1.83 -0.01", "Se 1.29 3.44 1.28", "Se -2.34 -2.84 1.28"], "next_states_found": [{"higher_by_eV": {"HSE06": 0.03}, "net_spin_μB": 0, "structure": "One Mg lies 0.46 Å outwards from a site of Se, with 3 Pt at 2.73 Å."}]}, {"charge": 1, "method": "HSE06", "net_spin_μB": 1, "structure": "One Mg lies 0.20 Å outwards and 0.17 Å sideways from a site of Se, with 3 Pt at 2.56, 2.58 and 2.74 Å.", "largest_moments_μB": ["Se 0.35", "Se 0.31", "Pt 0.15", "Se -0.14", "Pt 0.14"], "Bader_charges_e": ["Mg +1.50"], "one_electron_levels_in_the_gap_eV": {"HSE06": ["0.25: up, filled, 70% on Se, 26% on Pt", "0.98: up, empty, 59% on Se, 34% on Pt, 6% on Mg", "1.92: up, empty, 51% on Se, 35% on Pt, 13% on Mg", "1.04: down, empty, 61% on Se, 33% on Pt, 6% on Mg", "1.20: down, empty, 63% on Se, 31% on Pt, 6% on Mg", "1.96: down, empty, 53% on Se, 36% on Pt, 11% on Mg"], "r²SCAN+rVV10 with spin–orbit coupling": ["0.15: filled", "0.48: empty", "0.51: empty", "0.69: empty", "1.35 (×2): empty"]}, "charge_correction_eV": 0.8, "nearest_atoms": ["Mg 0.00 0.00 1.49", "Pt -1.96 1.17 -0.01", "Pt 1.70 1.22 -0.01", "Pt -0.17 -2.06 -0.01", "Se 1.66 -0.93 -1.27", "Se -1.97 -0.96 -1.31", "Se -0.14 2.24 -1.31", "Se 1.68 -3.09 1.30", "Se 3.52 0.12 1.31", "Se -3.78 0.08 1.32", "Se -1.94 3.28 1.31", "Se -1.99 -3.12 1.29", "Se 1.71 3.32 1.29"], "next_states_found": [{"higher_by_eV": {"HSE06": 0.27}, "net_spin_μB": 3, "structure": "One Mg lies on a site of Se, with 3 Pt at 2.53 Å."}]}, {"charge": 0, "method": "HSE06", "net_spin_μB": 2, "structure": "One Mg lies on a site of Se, with 3 Pt at 2.55 Å.", "largest_moments_μB": ["Se 0.34", "Se 0.34", "Se 0.34", "Pt 0.17", "Pt 0.17", "Pt 0.17"], "Bader_charges_e": ["Mg +1.50"], "one_electron_levels_in_the_gap_eV": {"HSE06": ["0.29 (×2): up, filled, 71% on Se, 26% on Pt", "0.21: down, filled, 71% on Se, 18% on Pt, 11% on Mg", "1.25 (×2): down, empty, 63% on Se, 31% on Pt, 6% on Mg"], "r²SCAN+rVV10 with spin–orbit coupling": ["0.17: filled", "0.30: filled", "0.66: empty", "0.82: empty"]}, "nearest_atoms": ["Mg 0.00 0.00 1.33", "Pt 1.89 1.09 0.02", "Pt 0.00 -2.18 0.02", "Pt -1.89 1.09 0.02", "Se 1.82 -1.05 -1.24", "Se 0.00 2.10 -1.24", "Se -1.82 -1.05 -1.24", "Se -1.86 3.20 1.31", "Se 1.84 -3.21 1.31", "Se 3.71 0.01 1.31", "Se 1.86 3.20 1.31", "Se -1.84 -3.21 1.31", "Se -3.71 0.01 1.31"], "next_states_found": [{"higher_by_eV": {"HSE06": 0.14}, "net_spin_μB": 0, "structure": "One Mg lies on a site of Se, with 3 Pt at 2.54 Å. Its moments are opposed (a broken-symmetry state), so this isn't a true gap between multiplets."}]}, {"charge": -1, "method": "HSE06", "net_spin_μB": 1, "structure": "One Mg lies 0.10 Å inwards and 0.07 Å sideways from a site of Se, with 3 Pt at 2.47, 2.50 and 2.56 Å.", "largest_moments_μB": ["Se 0.35", "Pt 0.17", "Se 0.13", "Pt 0.07"], "Bader_charges_e": ["Mg +1.53"], "one_electron_levels_in_the_gap_eV": {"HSE06": ["0.45: up, filled, 70% on Se, 26% on Pt", "0.64: up, filled, 71% on Se, 25% on Pt", "0.23: down, filled, 74% on Se, 18% on Pt, 8% on Mg", "0.80: down, filled, 70% on Se, 26% on Pt", "1.17: down, empty, 64% on Se, 31% on Pt, 5% on Mg"], "r²SCAN+rVV10 with spin–orbit coupling": ["0.08: filled", "0.38: filled", "0.51: filled", "0.60: filled", "0.76: empty"]}, "charge_correction_eV": 0.68, "nearest_atoms": ["Mg 0.00 0.00 1.21", "Pt -0.06 -2.16 0.01", "Pt 1.85 1.18 0.02", "Pt -1.95 1.16 0.02", "Se 1.75 -0.98 -1.21", "Se -1.86 -0.99 -1.23", "Se -0.05 2.17 -1.23", "Se 1.78 -3.19 1.28", "Se 3.66 0.08 1.29", "Se -3.74 0.06 1.31", "Se -1.90 3.27 1.31", "Se -1.89 -3.20 1.28", "Se 1.83 3.28 1.29"]}, {"charge": -2, "method": "HSE06", "net_spin_μB": 0, "structure": "One Mg lies 0.18 Å inwards from a site of Se, with 3 Pt at 2.48 Å.", "Bader_charges_e": ["Mg +1.55"], "one_electron_levels_in_the_gap_eV": {"HSE06": ["0.23: filled, 77% on Se, 17% on Pt, 6% on Mg", "0.72 (×2): filled, 72% on Se, 25% on Pt"], "r²SCAN+rVV10 with spin–orbit coupling": ["0.01 (×2): filled", "0.17 (×2): filled", "0.58 (×2): filled", "0.68 (×2): filled"]}, "charge_correction_eV": 2.86, "nearest_atoms": ["Mg 0.00 0.00 1.12", "Pt 0.00 -2.21 0.00", "Pt -1.92 1.11 0.00", "Pt 1.92 1.11 0.00", "Se 1.81 -1.04 -1.23", "Se -1.81 -1.04 -1.23", "Se 0.00 2.09 -1.23", "Se -1.88 3.21 1.27", "Se 1.84 -3.23 1.27", "Se 3.72 0.03 1.27", "Se 1.88 3.21 1.27", "Se -3.72 0.03 1.27", "Se -1.84 -3.23 1.27"]}], "lowest_neutral_shapes_of_the_search": [{"method": "r²SCAN+rVV10, roughly, in the small cell", "above_the_lowest_eV": 0.0, "net_spin_μB": 2, "structure": "One Mg lies on a site of Se, with 3 Pt at 2.54 Å."}, {"method": "r²SCAN+rVV10, roughly, in the small cell", "above_the_lowest_eV": 0.87, "net_spin_μB": 0, "structure": "One Mg lies 1.19 Å from the sheet's middle plane, in a hollow, with 3 Pt at 2.54, 2.66 and 3.24 Å and 3 Se at 2.58, 2.84 and 3.07 Å. A site of Se is empty, and around it Pt–Pt is 3.59, 3.84 and 3.95 Å, against 3.68 Å in the perfect sheet. Of the host's atoms, these have drawn apart: Pt–Se from 2.51 to 3.77 Å. The sheet bends by 0.2 Å across the cell."}], "run_times": ["r²SCAN+rVV10 single point in our DFT code (36 atoms): 16 s on 4 vCPUs (AMD EPYC).", "r²SCAN+rVV10 rough relaxations of the search, up to eight in turn, in our DFT code, 20 runs (36 atoms): 48 to 988 s each on 4 vCPUs (AMD EPYC 9755).", "relaxations with a learned potential, and not DFT (36 atoms): 7 s on one shared H100.", "r²SCAN+rVV10 single point in our DFT code, 7 runs (75 atoms): 33 to 238 s each on 16 vCPUs (AMD EPYC, AMD EPYC 9755).", "r²SCAN+rVV10 relaxation in our DFT code, 13 runs (75 atoms): 136 to 462 s each on 16 vCPUs (AMD EPYC 9755, Intel Xeon 6975P-C).", "HSE06 single point in our DFT code (75 atoms): 15 s on one H200.", "HSE06 relaxation in our DFT code, 17 runs (75 atoms): 12 to 32 s each on one H100.", "HSE06 search for a lower electronic state in our DFT code, 6 runs (75 atoms): 25 to 34 s each on one H100.", "r²SCAN+rVV10 search for a lower electronic state in our DFT code, 7 runs (75 atoms): 372 to 1,666 s each on 16 vCPUs (AMD EPYC 9755).", "screened hybrid single point in our DFT code (75 atoms): 23 s on one H200.", "screened hybrid single point with a search for a lower electronic state in our DFT code, 5 runs (75 atoms): 38 to 103 s each on one H100.", "rev-vdW-DF2 single point in our DFT code (75 atoms): 21 s on 16 vCPUs (AMD EPYC).", "rev-vdW-DF2 relaxation with a search for a lower electronic state in our DFT code, 5 runs (75 atoms): 84 to 375 s each on 16 vCPUs (AMD EPYC 9755).", "r²SCAN+rVV10 spin–orbit single point in our DFT code (75 atoms): 12 s on one H100.", "r²SCAN+rVV10 spin–orbit single point with a search for a lower electronic state in our DFT code, 5 runs (75 atoms): 19 to 46 s each on one H100."]}